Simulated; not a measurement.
{"formula": "SnSe2", "space_group": "Fd-3m", "property": "Mössbauer parameters", "of": {"nucleus": "119Sn"}, "method": {"name": "r²SCAN+rVV10", "program": "dft", "known_error": "In our tests its isomer shifts missed 27 measured ones by 0.12 mm/s on average, and its splittings were typically a quarter off, and too large for tin(II)."}, "notes": ["The parameters are for atoms at rest. Velocities are for the γ ray of 23.87 keV. The splitting has the sign of eQVzz, for the excited level's tabulated quadrupole moment Q of −132 mb (Stone, IAEA, INDC(NDS)-0833, 2021).", "The isomer shift is against CaSnO₃ or SnO₂, from the density at the nucleus by a straight line that is fitted to the measured shifts of 27 sites. How well it ranks similar crystals hasn't been tested.", "Spin–orbit coupling is left out, which can move the gradients at and beside Sn. In our tests it moved some heavy elements' by next to nothing, and Bi's in Bi₂Se₃ by over half."], "caution": "The crystal's structure or ground state is in some doubt; see the notes after the results.", "values": {"sites": {"Sn": {"isomer_shift_mm_per_s": 1.34, "quadrupole_splitting_mm_per_s": 0.01, "Vzz_1e21_V_per_m2": -0.157, "asymmetry": 0, "Vzz_axis": "along ⟨111⟩"}}}, "structure": {"origin_choice": 2, "cell": {"a": 10.843}, "sites": [["Sn", "16c", 0, 0, 0], ["Se", "32e", 0.2501, 0.2501, 0.2501]], "relaxed_in": "r²SCAN+rVV10", "starting_structure": "a guess, made by putting other elements into another crystal's structure, and relaxing or resizing it with learned potentials"}, "ground_state": {"method": "r²SCAN+rVV10", "program": "dft", "energy_above_hull_meV_per_atom": 6, "magnetic_order": "none"}, "notes_on_the_results": {"notes": ["By Löwdin's projections, Sn's valence shell holds 1.25 s and 2.09 p electrons, of which the p orbital along the axis of Vzz holds 0.70 electrons, and the two across it 0.69 each on average. These counts move charge from anions to cations, so they compare only between sites with like neighbours, and to about 0.03 electron. In our tests an imbalance of under 0.2 electron followed the gradient poorly. In a few test crystals an s electron was worth about +3.6 mm/s of shift, and a p electron −0.4.", "The remaining notes are on the crystal's structure and ground state.", "The crystal lies 6 meV per atom above another structure of this formula, a measured one (COD 1548807) in space group P-3m1.", "At its size, the gap in r²SCAN+rVV10 is typically 20 to 40% too narrow, by our tests, and can be under half the real one."]}, "run_times": {"this_property": ["r²SCAN+rVV10 single point with electric field gradients (12 atoms, 5×5×5 k-mesh): 15 s on 4 vCPUs (AMD EPYC).", "r²SCAN+rVV10 single point (12 atoms, 5×5×5 k-mesh): 17 s on 4 vCPUs (AMD EPYC).", "Together these used 2.1 vCPU-minutes."]}}